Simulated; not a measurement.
{"formula": "Al4SbAs3", "space_group": "P-43m", "property": "surface energy and band edges", "of": {"face": "(2 1 0)", "terminations": ["Al, with SbAs at 0.58 Å beneath it as cut", "Al, with 2 As at 0.62 Å beneath it as cut"]}, "method": {"name": "r²SCAN+rVV10 on a slab, with HSE06 for the band edges that are marked so", "program": "dft", "known_error": "In our tests on ten faces, ionisation energies were on average 0.4 eV off in HSE06 and 0.8 in r²SCAN, and up to 1.1 and 1.7 too low (MgO), and seven faces' affinities 0.3 and 0.4 eV off on average, and up to 0.9 and 1.2; the surface energy is untested."}, "notes": ["The cut parts a slightly buckled plane of atoms, and a face that ends in the whole plane can have very different values.", "The cut breaks 6.7 Al–As (2.48 Å) and 4.0 Al–Sb (2.60 Å) bonds per nm², for the two new faces together.", "The slab's two sides differ, so its energy and stress are their means, and any pair of numbers is in the order of the terminations.", "The slab is bare and stoichiometric. A learned potential (PET-OMat) chose its cut and starting positions, from which r²SCAN+rVV10 relaxed it, with its middle held. A reconstruction may have been missed.", "The remaining notes are on the crystal's structure and ground state.", "Without spin–orbit coupling, a narrow gap in r²SCAN+rVV10 of a compound of Sb, Te, Hg or Tl can be too wide as well as too narrow.", "With spin–orbit coupling a gap in r²SCAN+rVV10 is usually too narrow, so it needn't be nearer the real one than the gap without."], "caution": "Some of these results are doubtful; see the notes after them.", "values": {"mean_surface_energy_J_per_m2": 1.18, "ionisation_energy_eV": [5.15, 5.28], "electron_affinity_eV": [4.09, 4.23], "ionisation_energy_hse06_eV": [5.29, 5.42], "electron_affinity_hse06_eV": [3.93, 4.06], "mean_tensile_surface_stress_averaged_over_directions_N_per_m": 2.3, "outer_atoms_move_out_from_slab_middle_A": [{"Al": -0.77}, {"Al": -0.86}]}, "structure": {"cell": {"a": 5.79}, "sites": [["Al", "4e", 0.2591, 0.2591, 0.2591], ["Sb", "1a", 0, 0, 0], ["As", "3c", 0, 0.5, 0.5]], "relaxed_in": "r²SCAN+rVV10", "starting_structure": "an ordered model of a disordered alloy, made by putting other elements into a structure from the Materials Project or the Crystallography Open Database and relaxing it with the learned potential PET-OMat", "slab": {"atoms": 48, "thickness_A": 15.5, "surface_cell": {"a": 5.79, "b": 12.95, "gamma": 90.0}}}, "ground_state": {"method": "r²SCAN+rVV10", "program": "dft", "energy_above_hull_meV_per_atom": 30, "magnetic_order": "none"}, "notes_on_the_results": {"notes": ["Relaxing forms new Al–Al bonds of 2.73 Å.", "It moves Al atoms by up to 1.4 Å, so the values are of a face that has rearranged, and may no longer end as it was cut.", "The values leave out spin–orbit coupling, which takes the crystal's gap from 1.06 to 0.92 eV, and can move both band edges.", "Another cut of this face gives 1.29 J/m².", "Another cut of this face, which the learned potential puts about as low or lower, wasn't calculated to the end or failed a check."]}, "run_times": {"this_property": ["The learned potential PET-OMat, first guess at the structure, which DFT may not use (8 atoms): 10 s on 4 vCPUs (Intel Xeon).", "The learned potential PET-OMat, screening and relaxations of candidate slabs, 3 runs (at most 128 atoms): from 56 s (1 face) to 4.5 min (9 faces) on 16 vCPUs (AMD EPYC), summing to 6.5 min.", "r²SCAN+rVV10 single point, 23 runs: from 12 s (24 atoms, 12 k-points, cell with vacuum) to 3.6 min (64 atoms, 50 k-points, cell with vacuum) on 16 vCPUs (AMD EPYC), summing to 18 min.", "r²SCAN+rVV10 single point, 7 runs: from 10 s (8 atoms, 72 k-points) to 86 s (8 atoms, 1,300 k-points) on 4 vCPUs (AMD EPYC), summing to 3.2 min.", "r²SCAN+rVV10 relaxation in a fixed cell, 10 runs (cell with vacuum): from 17 s (24 atoms, 6 k-points, 4 steps) to 2.1 min (96 atoms, 4 k-points, 8 steps) on 16 vCPUs (AMD EPYC), summing to 8.0 min.", "r²SCAN+rVV10 single point with band energies, 5 runs (cell with vacuum): from 48 s (40 atoms, 12 k-points, bands at 22 k-points) to 3.5 min (96 atoms, 9 k-points, bands at 12 k-points) on 16 vCPUs (AMD EPYC), summing to 9.2 min.", "r²SCAN+rVV10 single point with band energies, 2 runs (8 atoms, bands at 1 k-point): 5 s (32 k-points) and 8 s (5×5×5 k-mesh) on 4 vCPUs (AMD EPYC).", "HSE06 single point with band energies (8 atoms, 5×5×5 k-mesh, bands at 1 k-point): 22 s on 16 vCPUs (AMD EPYC).", "HSE06 single point, 4 runs (6 k-points, cell with vacuum): from 3.5 min (24 atoms) to 27 min (48 atoms) on 16 vCPUs (AMD EPYC), summing to 68 min.", "HSE06 single point (64 atoms, 4 k-points, cell with vacuum): 1.9 h on 32 vCPUs (AMD EPYC).", "Together these used 90 vCPU-hours.", "These runs were for 6 cuts of its faces together."]}}